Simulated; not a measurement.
{"conductor": "Ru (hcp)", "space_group": "P6_3/mmc (194)", "shape": "a free-standing (0001) film", "atoms_in_the_bare_cut's_repeat": "Ru11", "nominal_thickness_nm_at_r²SCAN's_lattice": 2.35, "series": ["The (0001) films of Ru (hcp)"], "about": "The ballistic conductance counts the channels that are open along the current, with the atoms at rest. It's the most that this perfect periodic structure could pass, with ideal contacts, and isn't a resistivity: a real line conducts far less once it's longer than a mean free path, and roughness can scatter its surface's states most.", "method": "Plane-wave PAW DFT in VASP, in r²SCAN, PBEsol, RPBE and PBEsol+SOC, at 450 eV, with the datasets Ru_pv, about 15 Å of vacuum and no dipole correction. The structure is r²SCAN's, and in PBEsol and RPBE it's scaled evenly to that method's own bulk volume, without being relaxed again. PBEsol+SOC adds spin–orbit coupling to PBEsol's converged potential, without further self-consistency. The self-consistent run, which gives the work function, has a Gaussian smearing of 0.06 eV, and k-points that span 60 Å or more. In its fixed potential we took the bands and their slopes at 114 k-points in r²SCAN. Our own script then continued each level linearly across its cell of that mesh, found the chemical potential at 300 K, and averaged the number of open channels over the electrons' energies. In r²SCAN, PBEsol, RPBE and PBEsol+SOC the bands were solved again with more empty ones, as our first run didn't converge them all, and the runs below include both. The bulk's values are calculated likewise, along the same direction. The nominal thickness is that of a layer that holds the conductor's atoms at the bulk's mean volume for an atom. The excess energy is at 0 K, over as much of the bulk crystal as its atoms make. 1 fΩ m² is 10⁻¹⁵ Ω m², and one quantum is 77.5 µS.", "structure_found_by": "It's a flat cut through the crystal. It keeps r²SCAN's bulk lattice along its plane, in the shortest repeat. PBEsol relaxed all its atoms, both as cut and from a shaken start with no symmetry. The shaken one ended no lower, to within 5 meV, so r²SCAN then relaxed the other. Longer repeats and other packings weren't searched, so it needn't be the lowest form, and a real film might reconstruct or break up. r²SCAN's relaxation has 0.1 eV of smearing, and k-points that span 40 Å or more. With those it also tried a start with parallel moments and one with mixed signs. No moment of 0.1 μB stayed that lowers the cell by 3 meV, so the final runs start with no spin.", "tests": "Our sums gave free electrons' exact conductance within 1% in one, two and three dimensions, but they can miscount at a node or a small gap, usually upwards, unless the mesh there is very fine. Several metals' bulk conductances are within about 1% of those that a second code, our DFT code, gave by another method, and CoSi's and CuAl2's within 3%. A finer mesh moved most tested bulks' by at most about 1%. In seven films, of Cu, Ru, Mo, NiAl, MoP, CoSi and NbAs, a cutoff of 600 eV, 5 Å more vacuum, denser k-points or a finer mesh for the bands moved r²SCAN's conductance by at most 1.1%, its excess energy by 0.4% and its work function by 0.03 eV (0.7%). ", "lab_check": "The conductance hasn't been checked against measurements. The work functions missed our check, on 24 clean faces of ten elements, in films of 1.5 nm or more, against Derry, Kern and Worth's recommended values (as arXiv:1902.07811 quotes them). On average r²SCAN's were 0.28 eV (5.9%) off, PBEsol's 0.20 eV (4.2%) and RPBE's 0.41 eV (8.7%), mostly too low, where our mark was 5%. Their changes between faces were 38 to 43% off, against a mark of 35%, though about 89% had the right sign.", "results": {"r²SCAN": {"ballistic_conductance_along": {"[11-20]": {"in_quanta_of_2e2_over_h_per_nm_of_width": 45.7, "per_area_of_the_cross_section_per_fOhm_m2": 1.51, "the_bulk's_per_fOhm_m2": 1.46, "over_the_bulk's": 1.03, "quanta_with_the_chemical_potential_shifted_by_eV": {"-0.2": 44.2, "-0.1": 44.1, "+0.1": 48.7, "+0.2": 48.7}, "conductivity_over_the_bulk's_if_all_states_had_one_lifetime": 0.925}, "[1-100]": {"in_quanta_of_2e2_over_h_per_nm_of_width": 45.0, "per_area_of_the_cross_section_per_fOhm_m2": 1.49, "the_bulk's_per_fOhm_m2": 1.41, "over_the_bulk's": 1.06, "quanta_with_the_chemical_potential_shifted_by_eV": {"-0.2": 43.7, "-0.1": 43.5, "+0.1": 47.7, "+0.2": 47.3}, "conductivity_over_the_bulk's_if_all_states_had_one_lifetime": 0.925}}, "density_of_states_at_the_chemical_potential_per_eV_and_atom_of_the_conductor": 0.863, "the_bulk's_density_of_states": 0.771, "work_function_eV": 4.99, "excess_energy_eV_per_atom": 0.204, "excess_energy_per_nominal_surface_J_m2": 2.83}, "PBEsol": {"lengths_scaled_by": 0.9942, "ballistic_conductance_along": {"[11-20]": {"in_quanta_of_2e2_over_h_per_nm_of_width": 45.9, "per_area_of_the_cross_section_per_fOhm_m2": 1.53, "the_bulk's_per_fOhm_m2": 1.47, "over_the_bulk's": 1.04, "quanta_with_the_chemical_potential_shifted_by_eV": {"-0.2": 44.6, "-0.1": 44.6, "+0.1": 48.8, "+0.2": 49.4}, "conductivity_over_the_bulk's_if_all_states_had_one_lifetime": 0.931}, "[1-100]": {"in_quanta_of_2e2_over_h_per_nm_of_width": 45.2, "per_area_of_the_cross_section_per_fOhm_m2": 1.5, "the_bulk's_per_fOhm_m2": 1.42, "over_the_bulk's": 1.06, "quanta_with_the_chemical_potential_shifted_by_eV": {"-0.2": 44.2, "-0.1": 44.0, "+0.1": 47.8, "+0.2": 47.9}, "conductivity_over_the_bulk's_if_all_states_had_one_lifetime": 0.931}}, "density_of_states_at_the_chemical_potential_per_eV_and_atom_of_the_conductor": 0.854, "the_bulk's_density_of_states": 0.777, "work_function_eV": 5.13, "excess_energy_eV_per_atom": 0.216, "excess_energy_per_nominal_surface_J_m2": 3.03}, "RPBE": {"lengths_scaled_by": 1.0099, "ballistic_conductance_along": {"[11-20]": {"in_quanta_of_2e2_over_h_per_nm_of_width": 45.4, "per_area_of_the_cross_section_per_fOhm_m2": 1.48, "the_bulk's_per_fOhm_m2": 1.43, "over_the_bulk's": 1.03, "quanta_with_the_chemical_potential_shifted_by_eV": {"-0.2": 44.0, "-0.1": 43.9, "+0.1": 48.6, "+0.2": 48.6}, "conductivity_over_the_bulk's_if_all_states_had_one_lifetime": 0.924}, "[1-100]": {"in_quanta_of_2e2_over_h_per_nm_of_width": 44.6, "per_area_of_the_cross_section_per_fOhm_m2": 1.46, "the_bulk's_per_fOhm_m2": 1.38, "over_the_bulk's": 1.06, "quanta_with_the_chemical_potential_shifted_by_eV": {"-0.2": 43.5, "-0.1": 43.4, "+0.1": 47.5, "+0.2": 47.1}, "conductivity_over_the_bulk's_if_all_states_had_one_lifetime": 0.924}}, "density_of_states_at_the_chemical_potential_per_eV_and_atom_of_the_conductor": 0.948, "the_bulk's_density_of_states": 0.845, "work_function_eV": 4.8, "excess_energy_eV_per_atom": 0.177, "excess_energy_per_nominal_surface_J_m2": 2.4}, "PBEsol+SOC": {"lengths_scaled_by": 0.9942, "ballistic_conductance_along": {"[11-20]": {"in_quanta_of_2e2_over_h_per_nm_of_width": 45.7, "per_area_of_the_cross_section_per_fOhm_m2": 1.52, "the_bulk's_per_fOhm_m2": 1.46, "over_the_bulk's": 1.04, "quanta_with_the_chemical_potential_shifted_by_eV": {"-0.2": 44.5, "-0.1": 44.3, "+0.1": 48.3, "+0.2": 49.3}, "conductivity_over_the_bulk's_if_all_states_had_one_lifetime": 0.928}, "[1-100]": {"in_quanta_of_2e2_over_h_per_nm_of_width": 44.8, "per_area_of_the_cross_section_per_fOhm_m2": 1.49, "the_bulk's_per_fOhm_m2": 1.41, "over_the_bulk's": 1.06, "quanta_with_the_chemical_potential_shifted_by_eV": {"-0.2": 44.0, "-0.1": 43.7, "+0.1": 47.1, "+0.2": 47.7}, "conductivity_over_the_bulk's_if_all_states_had_one_lifetime": 0.928}}, "density_of_states_at_the_chemical_potential_per_eV_and_atom_of_the_conductor": 0.866, "the_bulk's_density_of_states": 0.78}}, "agreement_on_the_conductance_per_area": {"[11-20]": {"range_across_methods_as_percent_of_their_mean": 3, "it_is": "within 3% of the bulk's in at least one method"}, "[1-100]": {"range_across_methods_as_percent_of_their_mean": 3, "it_is": "above the bulk's in every method"}}, "inside_the_film": {"about": "In r²SCAN. The shares of the conductance along [11-20] weigh each state by its projections on the atoms' spheres, which favour d orbitals.", "layers": 11, "spacings_of_the_top_layers_in_the_bulk_and_here_A": [[2.132, 2.051], [2.132, 2.135], [2.132, 2.141]], "percent_of_the_conductance_by_layer_from_the_top": [["Ru", 11.7], ["Ru", 8.1], ["Ru", 8.5], ["Ru", 8.5], ["Ru", 9.1], ["Ru", 8.2], ["Ru", 9.1], ["Ru", 8.5], ["Ru", 8.5], ["Ru", 8.1], ["Ru", 11.7]]}, "structure_in_r²SCAN": {"repeat_A": [[2.7086, 0.0, 0.0], [1.3543, 2.3458, 0.0]], "currents'_directions": {"[11-20]": [1.0, 0.0, 0.0], "[1-100]": [0.0, -1.0, 0.0]}, "atoms_A": [["Ru", 1.354, 0.782, 7.558], ["Ru", 2.709, 1.564, 9.609], ["Ru", 1.354, 0.782, 11.743], ["Ru", 2.709, 1.564, 13.884], ["Ru", 1.354, 0.782, 16.02], ["Ru", 2.709, 1.564, 18.15], ["Ru", 1.354, 0.782, 20.28], ["Ru", 2.709, 1.564, 22.416], ["Ru", 1.354, 0.782, 24.557], ["Ru", 2.709, 1.564, 26.691], ["Ru", 1.354, 0.782, 28.742]]}, "run_times": ["r²SCAN relaxation of a bulk crystal, in VASP, 2 runs (2 atoms): 24 to 67 s each on 16 vCPUs (AMD EPYC).", "r²SCAN bands of a bulk crystal, in VASP (2 atoms): 178 s on 16 vCPUs (AMD EPYC).", "PBEsol relaxation of a bulk crystal, in VASP, 2 runs (2 atoms): 9 to 29 s each on 16 vCPUs (AMD EPYC).", "PBEsol bands of a bulk crystal, in VASP (2 atoms): 74 s on 16 vCPUs (AMD EPYC).", "RPBE relaxation of a bulk crystal, in VASP, 2 runs (2 atoms): 18 to 44 s each on 16 vCPUs (AMD EPYC, Intel Xeon).", "RPBE bands of a bulk crystal, in VASP (2 atoms): 67 s on 16 vCPUs (AMD EPYC).", "PBEsol bands with spin–orbit coupling of a bulk crystal, in VASP (2 atoms): 340 s on 16 vCPUs (AMD EPYC).", "PBEsol relaxation of a film, in VASP, 2 runs (11 atoms): 390 to 831 s each on 16 vCPUs (AMD EPYC, Intel Xeon).", "r²SCAN relaxation of a film, in VASP (11 atoms): 867 s on 16 vCPUs (AMD EPYC).", "r²SCAN single point of a film, in VASP, 2 runs (11 atoms): 738 to 814 s each on 16 vCPUs (AMD EPYC).", "r²SCAN bands of a film, in VASP, 2 runs (11 atoms): 1,192 to 1,901 s each on 16 vCPUs (AMD EPYC, Intel Xeon).", "r²SCAN single point of a bulk crystal, in VASP (2 atoms): 41 s on 16 vCPUs (AMD EPYC).", "PBEsol bands of a film, in VASP, 2 runs (11 atoms): 529 to 572 s each on 16 vCPUs (AMD EPYC).", "PBEsol single point of a bulk crystal, in VASP (2 atoms): 17 s on 16 vCPUs (AMD EPYC).", "RPBE bands of a film, in VASP, 2 runs (11 atoms): 555 to 760 s each on 16 vCPUs (AMD EPYC).", "RPBE single point of a bulk crystal, in VASP (2 atoms): 25 s on 16 vCPUs (Intel Xeon).", "PBEsol bands with spin–orbit coupling of a film, in VASP, 2 runs (11 atoms): 1,779 to 1,914 s each on 16 vCPUs (AMD EPYC, Intel Xeon)."]}